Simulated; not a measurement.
{"formula": "CaLaCu4", "space_group": "Immm", "property": "relaxed structure and formation energy", "method": {"name": "r²SCAN", "program": "dft", "known_error": "On alloys and other crystals with few anions or none in our tests, it missed measured formation enthalpies by 0.05 eV per atom and volumes by 1.5% on average. Its competing phases and elements may have used any of our builds. Put on one zero, their energies agreed within 0.13 meV per atom in nine of ten, but about one magnetic run in fifty ended in another state."}, "notes": ["A learned potential took the relaxation's first steps, and DFT finished it. No distortion of lower symmetry was looked for, except any that an order of spins or orbitals brings, so the crystal may be unstable against one.", "The hull is built from a list of measured and predicted phases of these elements, in the same method. Most of those were relaxed by a learned potential and then loosely by DFT, which in a few left the potential's cell as it was.", "In our tests the cohesive energies of 22 transition metals missed by 0.4 eV per atom on average, and a compound carries its elements' errors in proportion.", "The states at the Fermi level are averaged over about 0.1 eV.", "The formation energy is relative to fcc Ca, double hcp La and fcc Cu.", "Our list of phases has no other structure of this formula, so none was compared."], "structure": {"cell": {"a": 4.227, "b": 7.296, "c": 7.801}, "sites": [["Ca", "2a", 0, 0, 0], ["La", "2c", 0.5, 0.5, 0], ["Cu", "8l", 0, 0.3332, 0.249]], "relaxed_in": "r²SCAN", "before_relaxation": {"source": "a calculated one from the Alexandria database", "space_group": "Immm", "cell": {"a": 4.269, "b": 7.403, "c": 7.761}, "sites": [["Ca", "2a", 0, 0, 0], ["La", "2c", 0.5, 0.5, 0], ["Cu", "8l", 0, 0.3336, 0.2483]]}}, "values": {"formation_energy_eV_per_atom": -0.137, "energy_above_hull_meV_per_atom": 16, "cohesive_energy_eV_per_atom": 3.74, "band_gap_eV": 0.0, "states_at_fermi_level_per_eV_per_atom": 0.6, "unenhanced_sommerfeld_coefficient_mJ_per_K2_per_mol_of_atoms": 1.42, "density_g_per_cm3": 5.98, "volume_Å3_per_atom": 20.05, "magnetic_order": "none", "dimensions_of_bonding": 3, "is_polar": false, "nearest_neighbours_Å": {"Cu–Cu": 2.43, "Ca–Cu": 3.11, "La–Cu": 3.12}, "neighbours": {"Ca": "12 Cu (4 at 3.11 and 8 at 3.13 Å)", "La": "12 Cu at 3.12 Å", "Cu": "3 Cu (1 at 2.43 and 2 at 2.44 Å), 3 Ca (1 at 3.11 and 2 at 3.13 Å) and 3 La at 3.12 Å"}, "shortest_distances_of_other_pairs_Å": {"Ca–La": 3.9}, "lowest_mixture_of_other_formulas": [{"formula": "LaCu2", "space_group": "P6/mmm", "share_of_atoms": 0.5, "formation_energy_eV_per_atom": -0.195, "structure_is_from": "the Materials Project"}, {"formula": "CaCu5", "space_group": "P6/mmm", "share_of_atoms": 0.25, "formation_energy_eV_per_atom": -0.115, "structure_is_from": "the Materials Project"}, {"formula": "CaCu", "space_group": "P2_1/m", "share_of_atoms": 0.25, "formation_energy_eV_per_atom": -0.108, "structure_is_from": "the Materials Project"}], "energy_above_that_mixture_meV_per_atom": 16}, "notes_on_the_results": {"notes": ["The relaxed crystal is itself among the listed phases, one from Alexandria.", "No lower state came from starting with parallel or opposed spins."]}, "run_times": {"relaxation_and_ground_state": ["The learned potential PET-MAD, first guess at the structure, which DFT may not use (6 atoms): 18 s on 4 vCPUs (AMD EPYC).", "r²SCAN single point, 12 runs: from 5 s (6 atoms, 288 k-points, light settings) to 49 s (12 atoms, 160 k-points, spin-polarised, light settings) on 4 vCPUs, summing to 3.9 min.", "r²SCAN relaxation (6 atoms, 375 k-points, 5 steps): 15 s on 4 vCPUs (Intel Xeon Platinum 8488C).", "r²SCAN single point with band energies (6 atoms, 360 k-points, bands at 317 k-points): 17 s on 4 vCPUs (AMD EPYC 9R45).", "Together these used 19 vCPU-minutes."]}}